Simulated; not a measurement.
{"formula": "MnNi2Pd8", "space_group": "C2/m", "property": "electric field gradients and quadrupole couplings", "method": {"name": "r²SCAN", "program": "our DFT code", "known_error": "These runs use our DFT code's usual PAW data, as the ground state did."}, "notes": ["The gradients are for atoms at rest. Vzz is the tensor's principal value of largest size. A coupling is the size of eQVzz/h, for the isotope's tabulated quadrupole moment Q (Stone, IAEA, INDC(NDS)-0833, 2021). A site's number counts its element's sites in the structure's order.", "The gradients are those of the magnetic state, whose order, uneven filling of the orbitals or slight distortion can give a site a gradient or an asymmetry that the structure's symmetry forbids. Where it makes a site's atoms differ, the largest is given. An NQR line leaves out the hyperfine field of that order, which would split it.", "The remaining notes are on the crystal's structure and ground state.", "r²SCAN can give a metal moments that are too large, or that the real one lacks, and can choose the wrong order."], "caution": "Some of these results are doubtful; see the notes after them.", "values": {"sites": {"Mn": {"Vzz_1e21_V_per_m2": -0.72, "asymmetry": 0.69, "Vzz_axis": "at 25° to its shortest bond (to Pd)", "isotope": "55Mn", "quadrupole_coupling_size_MHz": 5.77, "highest_NQR_line_MHz": 1.61}, "Ni": {"Vzz_1e21_V_per_m2": 2.68, "asymmetry": 0.81, "isotope": "61Ni", "quadrupole_coupling_size_MHz": 10.5, "highest_NQR_line_MHz": 5.79}, "Pd1": {"Vzz_1e21_V_per_m2": -0.51, "asymmetry": 0.62, "isotope": "105Pd", "quadrupole_coupling_size_MHz": 8.16, "highest_NQR_line_MHz": 2.3}, "Pd2": {"Vzz_1e21_V_per_m2": -0.38, "asymmetry": 0.64, "isotope": "105Pd", "quadrupole_coupling_size_MHz": 6.1, "highest_NQR_line_MHz": 1.71}, "Pd3": {"Vzz_1e21_V_per_m2": -1.9, "asymmetry": 0.91, "isotope": "105Pd", "quadrupole_coupling_size_MHz": 30.4, "highest_NQR_line_MHz": 8.15}, "Pd4": {"Vzz_1e21_V_per_m2": 1.64, "asymmetry": 0.61, "isotope": "105Pd", "quadrupole_coupling_size_MHz": 26.2, "highest_NQR_line_MHz": 7.39}}}, "structure": {"cell": {"a": 13.784, "b": 3.898, "c": 6.111, "beta": 106.65}, "sites": [["Mn", "2a", 0, 0, 0], ["Ni", "4i", 0.2735, 0, 0.3617], ["Pd", "4i", 0.0979, 0, 0.4606], ["Pd", "4i", 0.1817, 0, 0.9206], ["Pd", "4i", 0.3567, 0, 0.8009], ["Pd", "4i", 0.4543, 0, 0.2705]], "relaxed_in": "r²SCAN", "starting_structure": "a calculated one from the Alexandria database"}, "ground_state": {"method": "r²SCAN", "program": "our DFT code", "energy_above_hull_meV_per_atom": 26, "magnetic_order": "ferromagnetic"}, "notes_on_the_results": {"notes": ["The gradient at Pd1, Pd2, Pd3 and Pd4 is what is left of large parts that cancel. In our repeats of gradients over 0.3 × 10²¹ V/m² that passed our other checks, our DFT code's and VASP's sizes differed by over a quarter at 3 of 36 sites of Pd.", "The gradient at Ni is less sure than the known error says. In our repeats of gradients over 0.3 × 10²¹ V/m² that passed our other checks, our DFT code's and VASP's sizes differed by over a quarter at 17 of 48 sites of Ni, against 4% of the sites of most other elements.", "At Ni, Pd1, Pd2, Pd3 and Pd4, a coarser mesh of k-points may change the gradient by up to a quarter, or by 0.04 × 10²¹ V/m² where it is small.", "Where the asymmetry is near 1, Vzz's sign and axis say little."]}, "run_times": {"this_property": ["Our DFT code, r²SCAN single point with electric field gradients (11 atoms, 1,280 k-points, spin-polarised): 2.7 min on 16 vCPUs (Intel Xeon).", "Our DFT code, r²SCAN single point with electric field gradients on a coarser k-mesh as a check (11 atoms, 600 k-points, spin-polarised): 2.2 min on 16 vCPUs (Intel Xeon).", "Together these used 79 vCPU-minutes."]}}